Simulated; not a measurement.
{"series": "H₂O splitting across the bonds of amorphous SrTiO₃", "what_changes": "the bond", "about": "These values are gathered from the members' own records, and the series may have further members that aren't given here. A pair of members is compared in the methods that have both. The methods disagree on it if two put it in opposite orders, each by more than any stated margin, and it's otherwise too close to tell if one is within that margin. Signs are counted likewise. A percentage is null where the mean size is within the margin. Agreement between methods doesn't show that they're right.", "quantities": [{"quantity": "the lowest top over the free gas, in eV", "methods_and_checks": ["Plane-wave PAW DFT in VASP 6.6.1, at Γ, in periodic amorphous cells with no surface, which a learned potential quenched or annealed and DFT relaxed. The learned potential PET-MAD searched the bonds, and r²SCAN+rVV10 repeated a few. The other methods are single points at its structures. A molecule H–Y splits across a bond M–X, to give M–Y and X–H. It reacts, with no second one to help it, and energies have no zero-point term. A top is a path's highest saddle, and its barrier counts from the lowest minimum found before it, inside the film. A lowest value is among the few bonds that DFT repeated, and a typical one is a mean over about three near the potential's median. Energies over the free gas include the strain of making room in a cell of fixed volume, which a surface would spare, and which can outweigh the bonds' own energies in a dense film or for a large molecule. At a metal, Y usually ends among several cations, of which M is only one and needn't be the nearest, so a film's different bonds can give much the same products. In a silicate X may have no second Si, so that the reaction there cuts no bridge between two Si. These reactions missed our thin check against measurements: the lowest energies of reaction were about 1.1 eV (530%) too low, the measured ones lay between our lowest and typical ones, and one of three orders was wrong. In small molecules all four functionals put such tops about 0.2 eV (15%) under CCSD(T)'s, so their agreement doesn't bound the error. A typical value is also unsure by about 0.2 eV (11 to 27%), from the choice of bonds. In films with a metal, a harder search moved values by up to 0.4 eV (about half their size), and a large molecule's typical ones by far more."], "members": [{"member": "Sr–O", "note": "M and X stay bonded.", "r²SCAN+rVV10": -1.09, "r²SCAN": -0.85, "rev-vdW-DF2": -0.9, "PBE0-D3(BJ)": -1.02}, {"member": "Ti–O", "note": "Of the 7 bonds studied, the molecule splits at another bond first at 1. By the potential, the molecule splits at another bond first at 4 of 24 random bonds, so it may have easier ways to react. M and X stay bonded. The path's own end is only 0.01 eV under its top, so the way on to the products' lowest form may pass higher.", "r²SCAN+rVV10": -0.64, "r²SCAN": -0.4, "rev-vdW-DF2": -0.36, "PBE0-D3(BJ)": -0.64}], "agreement": {"margin": 0.1, "all methods": {"on_each_member's_sign": {"agree": 2, "disagree": 0}, "on_each_pair's_order": {"agree": 1, "disagree": 0}}, "r²SCAN against r²SCAN+rVV10": {"on_each_member's_sign": {"agree": 2, "disagree": 0}, "on_each_pair's_order": {"agree": 1, "disagree": 0}, "mean_difference": 0.24, "mean_absolute_difference_as_percent_of_the_mean_size": 27.7, "mean_absolute_difference_in_changes_between_members_as_percent_of_their_mean_size": 0.0}, "rev-vdW-DF2 against r²SCAN+rVV10": {"on_each_member's_sign": {"agree": 2, "disagree": 0}, "on_each_pair's_order": {"agree": 1, "disagree": 0}, "mean_difference": 0.235, "mean_absolute_difference_as_percent_of_the_mean_size": 27.2, "mean_absolute_difference_in_changes_between_members_as_percent_of_their_mean_size": 20.0}, "PBE0-D3(BJ) against r²SCAN+rVV10": {"on_each_member's_sign": {"agree": 2, "disagree": 0}, "on_each_pair's_order": {"agree": 1, "disagree": 0}, "mean_difference": 0.035, "mean_absolute_difference_as_percent_of_the_mean_size": 4.0, "mean_absolute_difference_in_changes_between_members_as_percent_of_their_mean_size": 15.6}}}, {"quantity": "the barrier at the bond with the lowest top, in eV", "methods_and_checks": ["Plane-wave PAW DFT in VASP 6.6.1, at Γ, in periodic amorphous cells with no surface, which a learned potential quenched or annealed and DFT relaxed. The learned potential PET-MAD searched the bonds, and r²SCAN+rVV10 repeated a few. The other methods are single points at its structures. A molecule H–Y splits across a bond M–X, to give M–Y and X–H. It reacts, with no second one to help it, and energies have no zero-point term. A top is a path's highest saddle, and its barrier counts from the lowest minimum found before it, inside the film. A lowest value is among the few bonds that DFT repeated, and a typical one is a mean over about three near the potential's median. Energies over the free gas include the strain of making room in a cell of fixed volume, which a surface would spare, and which can outweigh the bonds' own energies in a dense film or for a large molecule. At a metal, Y usually ends among several cations, of which M is only one and needn't be the nearest, so a film's different bonds can give much the same products. In a silicate X may have no second Si, so that the reaction there cuts no bridge between two Si. These reactions missed our thin check against measurements: the lowest energies of reaction were about 1.1 eV (530%) too low, the measured ones lay between our lowest and typical ones, and one of three orders was wrong. In small molecules all four functionals put such tops about 0.2 eV (15%) under CCSD(T)'s, so their agreement doesn't bound the error. A typical value is also unsure by about 0.2 eV (11 to 27%), from the choice of bonds. In films with a metal, a harder search moved values by up to 0.4 eV (about half their size), and a large molecule's typical ones by far more."], "members": [{"member": "Sr–O", "note": "M and X stay bonded.", "r²SCAN+rVV10": 0.03, "r²SCAN": 0.03, "rev-vdW-DF2": 0.04, "PBE0-D3(BJ)": 0.03}, {"member": "Ti–O", "note": "Of the 7 bonds studied, the molecule splits at another bond first at 1. By the potential, the molecule splits at another bond first at 4 of 24 random bonds, so it may have easier ways to react. M and X stay bonded. The path's own end is only 0.01 eV under its top, so the way on to the products' lowest form may pass higher.", "rev-vdW-DF2": 0.34, "PBE0-D3(BJ)": 0.27}]}, {"quantity": "the lowest energy of reaction, in eV", "methods_and_checks": ["Plane-wave PAW DFT in VASP 6.6.1, at Γ, in periodic amorphous cells with no surface, which a learned potential quenched or annealed and DFT relaxed. The learned potential PET-MAD searched the bonds, and r²SCAN+rVV10 repeated a few. The other methods are single points at its structures. A molecule H–Y splits across a bond M–X, to give M–Y and X–H. It reacts, with no second one to help it, and energies have no zero-point term. A top is a path's highest saddle, and its barrier counts from the lowest minimum found before it, inside the film. A lowest value is among the few bonds that DFT repeated, and a typical one is a mean over about three near the potential's median. Energies over the free gas include the strain of making room in a cell of fixed volume, which a surface would spare, and which can outweigh the bonds' own energies in a dense film or for a large molecule. At a metal, Y usually ends among several cations, of which M is only one and needn't be the nearest, so a film's different bonds can give much the same products. In a silicate X may have no second Si, so that the reaction there cuts no bridge between two Si. These reactions missed our thin check against measurements: the lowest energies of reaction were about 1.1 eV (530%) too low, the measured ones lay between our lowest and typical ones, and one of three orders was wrong. In small molecules all four functionals put such tops about 0.2 eV (15%) under CCSD(T)'s, so their agreement doesn't bound the error. A typical value is also unsure by about 0.2 eV (11 to 27%), from the choice of bonds. In films with a metal, a harder search moved values by up to 0.4 eV (about half their size), and a large molecule's typical ones by far more."], "members": [{"member": "Sr–O", "note": "M and X stay bonded.", "r²SCAN+rVV10": -1.18, "r²SCAN": -0.95, "rev-vdW-DF2": -0.91, "PBE0-D3(BJ)": -1.26}, {"member": "Ti–O", "note": "M and X stay bonded.", "r²SCAN+rVV10": -1.39, "r²SCAN": -1.14, "rev-vdW-DF2": -1.15, "PBE0-D3(BJ)": -1.38}], "agreement": {"margin": 0.1, "all methods": {"on_each_member's_sign": {"agree": 2, "disagree": 0}, "on_each_pair's_order": {"agree": 1, "disagree": 0}}, "r²SCAN against r²SCAN+rVV10": {"on_each_member's_sign": {"agree": 2, "disagree": 0}, "on_each_pair's_order": {"agree": 1, "disagree": 0}, "mean_difference": 0.24, "mean_absolute_difference_as_percent_of_the_mean_size": 18.7, "mean_absolute_difference_in_changes_between_members_as_percent_of_their_mean_size": 9.5}, "rev-vdW-DF2 against r²SCAN+rVV10": {"on_each_member's_sign": {"agree": 2, "disagree": 0}, "on_each_pair's_order": {"agree": 1, "disagree": 0}, "mean_difference": 0.255, "mean_absolute_difference_as_percent_of_the_mean_size": 19.8, "mean_absolute_difference_in_changes_between_members_as_percent_of_their_mean_size": 14.3}, "PBE0-D3(BJ) against r²SCAN+rVV10": {"on_each_member's_sign": {"agree": 2, "disagree": 0}, "on_each_pair's_order": {"agree": 1, "disagree": 0}, "mean_difference": -0.035, "mean_absolute_difference_as_percent_of_the_mean_size": 3.5, "mean_absolute_difference_in_changes_between_members_as_percent_of_their_mean_size": 42.9}}}, {"quantity": "a typical top over the free gas, in eV", "methods_and_checks": ["Plane-wave PAW DFT in VASP 6.6.1, at Γ, in periodic amorphous cells with no surface, which a learned potential quenched or annealed and DFT relaxed. The learned potential PET-MAD searched the bonds, and r²SCAN+rVV10 repeated a few. The other methods are single points at its structures. A molecule H–Y splits across a bond M–X, to give M–Y and X–H. It reacts, with no second one to help it, and energies have no zero-point term. A top is a path's highest saddle, and its barrier counts from the lowest minimum found before it, inside the film. A lowest value is among the few bonds that DFT repeated, and a typical one is a mean over about three near the potential's median. Energies over the free gas include the strain of making room in a cell of fixed volume, which a surface would spare, and which can outweigh the bonds' own energies in a dense film or for a large molecule. At a metal, Y usually ends among several cations, of which M is only one and needn't be the nearest, so a film's different bonds can give much the same products. In a silicate X may have no second Si, so that the reaction there cuts no bridge between two Si. These reactions missed our thin check against measurements: the lowest energies of reaction were about 1.1 eV (530%) too low, the measured ones lay between our lowest and typical ones, and one of three orders was wrong. In small molecules all four functionals put such tops about 0.2 eV (15%) under CCSD(T)'s, so their agreement doesn't bound the error. A typical value is also unsure by about 0.2 eV (11 to 27%), from the choice of bonds. In films with a metal, a harder search moved values by up to 0.4 eV (about half their size), and a large molecule's typical ones by far more."], "members": [{"member": "Sr–O", "note": "It's over 3 bonds. M and X stay bonded at 2 of them. A doubt at one of them: The path's own end is only 0.00 eV under its top, so the way on to the products' lowest form may pass higher.", "r²SCAN+rVV10": 0.09, "r²SCAN": 0.33, "rev-vdW-DF2": 0.31, "PBE0-D3(BJ)": 0.15}, {"member": "Ti–O", "note": "It's over 3 bonds. M and X stay bonded at 2 of them. A doubt at one of them: The path's own end is only 0.05 eV under its top, so the way on to the products' lowest form may pass higher.", "r²SCAN+rVV10": 0.54, "r²SCAN": 0.79, "rev-vdW-DF2": 0.74, "PBE0-D3(BJ)": 0.63}], "agreement": {"margin": 0.1, "all methods": {"on_each_member's_sign": {"agree": 1, "disagree": 0, "too_close_to_tell": 1}, "on_each_pair's_order": {"agree": 1, "disagree": 0}}, "r²SCAN against r²SCAN+rVV10": {"on_each_member's_sign": {"agree": 1, "disagree": 0, "too_close_to_tell": 1}, "on_each_pair's_order": {"agree": 1, "disagree": 0}, "mean_difference": 0.245, "mean_absolute_difference_as_percent_of_the_mean_size": 77.8, "mean_absolute_difference_in_changes_between_members_as_percent_of_their_mean_size": 2.2}, "rev-vdW-DF2 against r²SCAN+rVV10": {"on_each_member's_sign": {"agree": 1, "disagree": 0, "too_close_to_tell": 1}, "on_each_pair's_order": {"agree": 1, "disagree": 0}, "mean_difference": 0.21, "mean_absolute_difference_as_percent_of_the_mean_size": 66.7, "mean_absolute_difference_in_changes_between_members_as_percent_of_their_mean_size": 4.4}, "PBE0-D3(BJ) against r²SCAN+rVV10": {"on_each_member's_sign": {"agree": 1, "disagree": 0, "too_close_to_tell": 1}, "on_each_pair's_order": {"agree": 1, "disagree": 0}, "mean_difference": 0.075, "mean_absolute_difference_as_percent_of_the_mean_size": 23.8, "mean_absolute_difference_in_changes_between_members_as_percent_of_their_mean_size": 6.7}}}, {"quantity": "a typical energy of reaction, in eV", "methods_and_checks": ["Plane-wave PAW DFT in VASP 6.6.1, at Γ, in periodic amorphous cells with no surface, which a learned potential quenched or annealed and DFT relaxed. The learned potential PET-MAD searched the bonds, and r²SCAN+rVV10 repeated a few. The other methods are single points at its structures. A molecule H–Y splits across a bond M–X, to give M–Y and X–H. It reacts, with no second one to help it, and energies have no zero-point term. A top is a path's highest saddle, and its barrier counts from the lowest minimum found before it, inside the film. A lowest value is among the few bonds that DFT repeated, and a typical one is a mean over about three near the potential's median. Energies over the free gas include the strain of making room in a cell of fixed volume, which a surface would spare, and which can outweigh the bonds' own energies in a dense film or for a large molecule. At a metal, Y usually ends among several cations, of which M is only one and needn't be the nearest, so a film's different bonds can give much the same products. In a silicate X may have no second Si, so that the reaction there cuts no bridge between two Si. These reactions missed our thin check against measurements: the lowest energies of reaction were about 1.1 eV (530%) too low, the measured ones lay between our lowest and typical ones, and one of three orders was wrong. In small molecules all four functionals put such tops about 0.2 eV (15%) under CCSD(T)'s, so their agreement doesn't bound the error. A typical value is also unsure by about 0.2 eV (11 to 27%), from the choice of bonds. In films with a metal, a harder search moved values by up to 0.4 eV (about half their size), and a large molecule's typical ones by far more."], "members": [{"member": "Sr–O", "note": "It's over 3 bonds. M and X stay bonded at 2 of them.", "r²SCAN+rVV10": -0.18, "r²SCAN": 0.06, "rev-vdW-DF2": 0.07, "PBE0-D3(BJ)": -0.09}, {"member": "Ti–O", "note": "It's over 3 bonds. M and X stay bonded at 2 of them.", "r²SCAN+rVV10": -0.26, "r²SCAN": 0.0, "rev-vdW-DF2": -0.03, "PBE0-D3(BJ)": -0.17}], "agreement": {"margin": 0.1, "all methods": {"on_each_member's_sign": {"agree": 0, "disagree": 0, "too_close_to_tell": 2}, "on_each_pair's_order": {"agree": 0, "disagree": 0, "too_close_to_tell": 1}}, "r²SCAN against r²SCAN+rVV10": {"on_each_member's_sign": {"agree": 0, "disagree": 0, "too_close_to_tell": 2}, "on_each_pair's_order": {"agree": 0, "disagree": 0, "too_close_to_tell": 1}, "mean_difference": 0.25, "mean_absolute_difference_as_percent_of_the_mean_size": 113.6, "mean_absolute_difference_in_changes_between_members_as_percent_of_their_mean_size": null}, "rev-vdW-DF2 against r²SCAN+rVV10": {"on_each_member's_sign": {"agree": 0, "disagree": 0, "too_close_to_tell": 2}, "on_each_pair's_order": {"agree": 0, "disagree": 0, "too_close_to_tell": 1}, "mean_difference": 0.24, "mean_absolute_difference_as_percent_of_the_mean_size": 109.1, "mean_absolute_difference_in_changes_between_members_as_percent_of_their_mean_size": null}, "PBE0-D3(BJ) against r²SCAN+rVV10": {"on_each_member's_sign": {"agree": 1, "disagree": 0, "too_close_to_tell": 1}, "on_each_pair's_order": {"agree": 0, "disagree": 0, "too_close_to_tell": 1}, "mean_difference": 0.09, "mean_absolute_difference_as_percent_of_the_mean_size": 40.9, "mean_absolute_difference_in_changes_between_members_as_percent_of_their_mean_size": null}}}]}